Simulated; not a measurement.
{"formula": "Sr2Pt4Sn3Si", "space_group": "P-4m2", "property": "relaxed structure and formation energy", "method": {"name": "r²SCAN", "program": "our DFT code", "known_error": "On alloys and other crystals with few anions or none in our tests, it missed measured formation enthalpies by 0.05 eV per atom and volumes by 1.5% on average. Its competing phases and elements may have used any of our builds. Put on one zero, their energies agreed within 0.13 meV per atom in nine of ten, but about one magnetic run in fifty ended in another state."}, "notes": ["A learned potential took the relaxation's first steps, and DFT finished it. No distortion of lower symmetry was looked for, except any that an order of spins or orbitals brings, so the crystal may be unstable against one.", "The values with spin–orbit coupling rest on a further run, with no atom moved. All the others leave it out. In our tests on six compounds, our DFT code and VASP differed by 0.01 eV per atom on average in the coupling's effect on the formation energy.", "The hull is built from a list of measured and predicted phases of these elements, in the same method. Most of those were relaxed by a learned potential and then loosely by DFT, which in a few left the potential's cell as it was.", "In our tests the cohesive energies of 22 transition metals missed by 0.4 eV per atom on average, and a compound carries its elements' errors in proportion.", "The states at the Fermi level are averaged over about 0.1 eV.", "A label such as Pt1 counts that element's sites, in the structure's order.", "The formation energy is relative to fcc Sr (ferromagnetic in r²SCAN, unlike the real metal; the moments lower that metal by about 8 meV per Sr atom), fcc Pt, grey Sn and diamond Si.", "Our list of phases has no other structure of this formula, so none was compared.", "r²SCAN puts grey tin, the reference for Sn, about 0.1 eV per atom too far below white tin, the metal (against the real difference in Mehl et al., arXiv:2010.07168). So a metal's formation energy can be about 0.1 eV too high for each Sn atom, as our fit to measured intermetallics also finds, with a wide scatter. That changes its energy above the hull only where elemental Sn is a competing phase."], "values": {"formation_energy_eV_per_atom": -0.827, "energy_above_hull_meV_per_atom": 71, "cohesive_energy_eV_per_atom": 4.9, "band_gap_eV": 0.0, "states_at_fermi_level_per_eV_per_atom": 0.41, "unenhanced_sommerfeld_coefficient_mJ_per_K2_per_mol_of_atoms": 0.97, "density_g_per_cm3": 10.07, "volume_Å3_per_atom": 22.1, "magnetic_order": "none", "formation_energy_with_spin_orbit_eV_per_atom": -0.8, "band_gap_with_spin_orbit_eV": 0.0, "states_at_fermi_level_with_spin_orbit_per_eV_per_atom": 0.42, "dimensions_of_bonding": 3, "is_polar": false, "nearest_neighbours_Å": {"Pt–Si": 2.59, "Pt–Sn": 2.59, "Sr–Sn": 3.46}, "neighbours": {"Sr": "6 Sn (2 at 3.46 and 4 at 3.49 Å), 2 Si at 3.46 Å and 8 Pt (4 at 3.51 and 4 at 3.53 Å) [1 more Sn at 4.03 Å]", "Pt1 and Pt2": "4 Sn at 2.67 Å, 4 Pt at 3.24 Å and 4 Sr at 3.51 Å", "Pt3": "3 Sn (2 at 2.59 and 1 at 2.68 Å), 2 Si at 2.59 Å and 4 Sr at 3.53 Å", "Sn1": "4 Pt at 2.59 Å, 4 Si at 3.24 Å and 4 Sr at 3.46 Å", "Sn2": "5 Pt (4 at 2.67 and 1 at 2.68 Å) and 4 Sr at 3.49 Å [1 more Sr at 4.03 Å]", "Si": "4 Pt at 2.59 Å, 4 Sn at 3.24 Å and 4 Sr at 3.46 Å"}, "lowest_mixture_of_other_formulas": [{"formula": "SrPt2Sn2", "space_group": "P2_1/m", "share_of_atoms": 0.75, "formation_energy_eV_per_atom": -0.862, "structure_is_from": "OQMD"}, {"formula": "SrPt2Si2", "space_group": "C2/c", "share_of_atoms": 0.25, "formation_energy_eV_per_atom": -1.004, "structure_is_from": "our own calculations"}], "energy_above_that_mixture_meV_per_atom": 71}, "structure": {"cell": {"a": 4.585, "c": 10.513}, "sites": [["Sr", "2g", 0, 0.5, 0.2534], ["Pt", "1a", 0, 0, 0], ["Pt", "1b", 0.5, 0.5, 0], ["Pt", "2g", 0, 0.5, 0.6149], ["Sn", "1c", 0.5, 0.5, 0.5], ["Sn", "2g", 0, 0.5, 0.8702], ["Si", "1d", 0, 0, 0.5]], "relaxed_in": "r²SCAN", "before_relaxation": {"source": "a calculated one from the Alexandria database", "space_group": "P-4m2", "cell": {"a": 4.587, "c": 10.712}, "sites": [["Sr", "2g", 0, 0.5, 0.2552], ["Pt", "1a", 0, 0, 0], ["Pt", "1b", 0.5, 0.5, 0], ["Pt", "2g", 0, 0.5, 0.6167], ["Sn", "1c", 0.5, 0.5, 0.5], ["Sn", "2g", 0, 0.5, 0.8687], ["Si", "1d", 0, 0, 0.5]]}}, "notes_on_the_results": {"notes": ["No lower state came from starting with parallel or opposed spins."]}, "run_times": {"relaxation_and_ground_state": ["The learned potential PET-MAD, first guess at the structure, which DFT may not use (10 atoms): 36 s on 4 vCPUs (Intel Xeon).", "Our DFT code, r²SCAN single point, 8 runs: from 9 s (10 atoms, 144 k-points, light settings) to 42 s (20 atoms, 72 k-points, spin-polarised, light settings) on 4 vCPUs (AMD EPYC), summing to 2.4 min.", "Our DFT code, r²SCAN single point, 2 runs (20 atoms, 72 k-points, spin-polarised, light settings): 18 s each on 16 vCPUs (AMD EPYC).", "Our DFT code, r²SCAN relaxation (10 atoms, 192 k-points, 5 steps): 13 s on 16 vCPUs (AMD EPYC).", "Our DFT code, r²SCAN single point with band energies (10 atoms, 196 k-points, bands at 121 k-points): 19 s on 16 vCPUs (AMD EPYC).", "Our DFT code, r²SCAN single point with density of states (10 atoms, 147 k-points, 1,176-point k-mesh for the density of states): 16 s on 16 vCPUs (Intel Xeon).", "Our DFT code, r²SCAN+SOC single point with density of states (10 atoms, 147 k-points, 1,176-point k-mesh for the density of states): 51 s on 16 vCPUs (AMD EPYC).", "Together these used 48 vCPU-minutes."]}}